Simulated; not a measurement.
{"formula": "CaYCuSe2S", "space_group": "Cmcm", "property": "surface energy and band edges", "of": {"face": "(0 0 1)", "termination": "half a plane of CaCuS, with Se at 1.84 Å beneath it as cut"}, "method": {"name": "r²SCAN on a slab, with HSE06 for the band edges that are marked so", "program": "dft", "known_error": "In our tests on ten faces, ionisation energies were on average 0.4 eV off in HSE06 and 0.8 in r²SCAN, and up to 1.1 and 1.7 too low (MgO), and seven faces' affinities 0.3 and 0.4 eV off on average, and up to 0.9 and 1.2; the surface energy is untested."}, "notes": ["The band edges are the crystal's own, and leave out the face's states in the gap.", "The cut leaves half of one plane on each side, and a face that ends in a whole plane can have very different values.", "The cut breaks 7.8 Ca–Se (3.07 Å), 3.9 Cu–Se (2.44 Å) and 3.9 Y–S (2.78 Å) bonds per nm², besides 7.8 Y–Cu (3.26 Å) and 3.9 Ca–Se (3.55 Å) contacts, for the two new faces together.", "The slab is bare and stoichiometric. A learned potential (PET-OMat) chose its cut and starting positions, from which r²SCAN relaxed it, with its middle held. A reconstruction may have been missed.", "The remaining notes are on the crystal's structure and ground state.", "r²SCAN puts Cu's and Ag's filled d levels too high, so such a compound's gap is typically 0.6 to 1.1 eV too narrow, and can close."], "values": {"surface_energy_J_per_m2": 0.56, "ionisation_energy_eV": 4.94, "electron_affinity_eV": 3.62, "ionisation_energy_hse06_eV": 5.35, "electron_affinity_hse06_eV": 3.5, "gap_at_face_eV": 1.08, "filled_surface_states_above_valence_top_eV": 0.25, "tensile_surface_stress_averaged_over_directions_N_per_m": -0.1, "outer_atoms_move_out_from_slab_middle_A": {"Ca": -0.7, "S": -0.02, "Cu": -0.3}}, "structure": {"cell": {"a": 3.955, "b": 12.994, "c": 10.314}, "sites": [["Ca", "4c", 0, 0.2578, 0.25], ["Y", "4a", 0, 0, 0], ["Cu", "4c", 0, 0.5211, 0.25], ["Se", "8f", 0, 0.3546, 0.5721], ["S", "4c", 0, 0.92, 0.25]], "relaxed_in": "r²SCAN", "starting_structure": "a calculated one from the Open Quantum Materials Database", "slab": {"atoms": 72, "thickness_A": 30.9, "surface_cell": {"a": 3.95, "b": 12.99, "gamma": 90.0}}}, "ground_state": {"method": "r²SCAN", "program": "dft", "energy_above_hull_meV_per_atom": 1, "magnetic_order": "none"}, "run_times": {"this_property": ["The learned potential PET-OMat, first guess at the structure, which DFT may not use (12 atoms): 8 s on 4 vCPUs (AMD EPYC).", "The learned potential PET-OMat, screening and relaxations of candidate slabs, 3 runs (at most 128 atoms): from 42 s (1 face) to 6.3 min (14 faces) on 16 vCPUs (AMD EPYC), summing to 7.9 min.", "r²SCAN relaxation in a fixed cell, 6 runs (cell with vacuum): from 24 s (24 atoms, 10 k-points, 5 steps) to 2.1 min (72 atoms, 12 k-points, 8 steps) on 16 vCPUs (AMD EPYC), summing to 5.1 min.", "r²SCAN single point, 6 runs: from 15 s (24 atoms, 96 k-points) to 1.9 min (72 atoms, 24 k-points, cell with vacuum) on 16 vCPUs (AMD EPYC), summing to 5.0 min.", "r²SCAN single point, 7 runs: from 14 s (12 atoms, 48 k-points) to 52 s (36 atoms, 12 k-points, cell with vacuum) on 4 vCPUs (AMD EPYC), summing to 4.1 min.", "r²SCAN single point with band energies, 3 runs (bands at 21 k-points, cell with vacuum): from 36 s (36 atoms, 12 k-points) to 3.7 min (72 atoms, 24 k-points) on 16 vCPUs (AMD EPYC), summing to 6.5 min.", "r²SCAN single point with band energies, 2 runs (12 atoms, bands at 1 k-point): 9 s (24 k-points) and 13 s (81 k-points) on 4 vCPUs (AMD EPYC).", "HSE06 single point with band energies (12 atoms, 81 k-points, bands at 2 k-points): 38 s on 16 vCPUs (AMD EPYC).", "HSE06 single point, 3 runs (cell with vacuum): from 46 s (24 atoms, 8 k-points) to 4.2 min (48 atoms, 10 k-points) on 16 vCPUs (AMD EPYC), summing to 6.5 min.", "Together these used 8.8 vCPU-hours.", "These runs were for 3 cuts of its faces together."]}}